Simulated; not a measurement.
{"formula": "Sr3Ga4Sn4", "space_group": "Immm", "property": "Bader charges", "method": {"name": "r²SCAN, with Bader's analysis of the density", "program": "our DFT code", "known_error": "In our tests on over 100 crystals, our DFT code's and VASP's mean charges of an element differed by 0.01 e in the median, and by about 0.3 e at most, in perchlorates, where our DFT code's match a calculation with all the electrons."}, "notes": ["Sites are numbered by element in the order of the structure's list, and are given only where an element's atoms differ by 0.05 e or more.", "A Bader charge is not an oxidation state: in a salt it's usually smaller, and in an alloy it also counts how the atoms share the space.", "Our own script averages the atoms' charges, and gives any maximum of the density on a bond between two like atoms of a non-metal or metalloid to those atoms.", "Electrons between the atoms, as in an electride, count as an atom's unless the density has a maximum there.", "The values leave out spin–orbit coupling."], "values": {"mean_charges_e": {"Sr": 1.39, "Ga": -0.42, "Sn": -0.63}, "charges_of_unlike_sites_e": {"Ga1": -0.57, "Ga2": -0.27, "Sn1": -0.35, "Sn2": -0.9}, "mean_basin_volumes_Å3": {"Sr": 22.1, "Ga": 25.8, "Sn": 34.3}}, "structure": {"cell": {"a": 4.647, "b": 5.064, "c": 26.09}, "sites": [["Sr", "2a", 0, 0, 0], ["Sr", "4j", 0.5, 0, 0.1429], ["Ga", "4i", 0, 0, 0.454], ["Ga", "4j", 0.5, 0, 0.3026], ["Sn", "4i", 0, 0, 0.2474], ["Sn", "4j", 0.5, 0, 0.4039]], "relaxed_in": "r²SCAN", "starting_structure": "a calculated one from the Alexandria database"}, "ground_state": {"method": "r²SCAN", "program": "our DFT code", "energy_above_hull_meV_per_atom": 87, "magnetic_order": "none"}, "run_times": {"this_property": ["Our DFT code, r²SCAN single point with Bader charges (11 atoms, 288 k-points): 47 s on 4 vCPUs (AMD EPYC)."]}}